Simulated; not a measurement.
{"formula": "Fe2TiO5", "space_group": "Cmcm", "property": "surface energy and band edges", "of": {"face": "(1 0 0)", "termination": "half a plane of Fe2TiO5, with Fe2TiO5 at 1.87 Å beneath it as cut"}, "method": {"name": "r²SCAN+U (U = 2.5 eV on Fe and 1.4 eV on Ti) on a slab", "program": "dft", "known_error": "Magnets with a gap are untested, and on ten faces of other crystals ionisation energies were on average 0.8 eV too low in r²SCAN and 0.4 eV off in HSE06, and up to 1.7 and 1.1 too low. No slab in those tests had a U."}, "notes": ["The slab was started in the crystal's magnetic order, and no other was tried at the face.", "The band edges are the crystal's own, and leave out the face's states in the gap.", "The moments are sizes, for each element's outermost atoms, however deep those lie. Each is within a sphere whose radius is about 0.4 of its atom's shortest bond, so a change in that bond at the face changes the value by that alone.", "The cut leaves half of one plane on each side, and a face that ends in a whole plane can have very different values.", "The cut breaks 8.1 Fe–O (1.95 Å) and 4.1 Ti–O (1.98 Å) bonds per nm², for the two new faces together.", "With a U, the d or f electrons at a face may have several states, and no other was sought.", "The slab is bare and stoichiometric. A learned potential (PET-OMat) chose its cut and starting positions, from which r²SCAN+U relaxed it, with its middle held. A reconstruction may have been missed.", "The remaining notes are on the crystal's structure and ground state.", "A real form can lie above another if it is made at high pressure or temperature. DFT can also misrank two forms, as r²SCAN puts rutile above anatase, and hcp Co above bcc.", "In our tests on oxides, the gap in r²SCAN with a U missed measured ones by 0.5 eV on average, and was about as often too wide as too narrow.", "r²SCAN+U can choose the wrong magnetic order, or give one to a crystal that really has none."], "values": {"surface_energy_J_per_m2": 1.04, "ionisation_energy_eV": 6.36, "electron_affinity_eV": 3.76, "gap_at_face_eV": 2.24, "filled_surface_states_above_valence_top_eV": 0.14, "empty_surface_states_below_conduction_bottom_eV": 0.22, "tensile_surface_stress_averaged_over_directions_N_per_m": 2.3, "outer_atoms_move_out_from_slab_middle_A": {"O": {"least": -0.04, "greatest": 0.18}, "Ti": -0.13, "Fe": -0.05}, "moment_within_spheres_of_topmost_atoms_μB": {"Fe": 3.82}, "their_moment_within_spheres_in_the_crystal_μB": {"Fe": 3.9}}, "structure": {"cell": {"a": 3.734, "b": 9.875, "c": 9.945}, "sites": [["Fe", "8f", 0, 0.14, 0.0623], ["Ti", "4c", 0, 0.8191, 0.25], ["O", "4c", 0, 0.2527, 0.25], ["O", "8f", 0, 0.0474, 0.6188], ["O", "8f", 0, 0.3064, 0.5783]], "relaxed_in": "r²SCAN+U (U = 2.5 eV on Fe and 1.4 eV on Ti)", "starting_structure": "a calculated one from the Materials Project", "slab": {"atoms": 288, "thickness_A": 16.8, "surface_cell": {"a": 9.95, "b": 19.75, "gamma": 90.0}}}, "ground_state": {"method": "r²SCAN+U", "program": "dft", "energy_above_hull_meV_per_atom": 28, "magnetic_order": "antiferromagnetic"}, "notes_on_the_results": {"notes": ["HSE06 wasn't run on this slab, and so gives no band edges, but it gives the crystal a gap of 3.56 eV.", "Another cut of this face gives 1.04 J/m².", "The remaining notes are on the crystal's structure and ground state.", "Another structure of this formula, one from the Materials Project in space group Cmc2_1, lies 9 meV per atom below the crystal."]}, "run_times": {"this_property": ["The learned potential PET-OMat, first guess at the structure, which DFT may not use (32 atoms): 13 s on 4 vCPUs (AMD EPYC).", "The learned potential PET-OMat, screening and relaxations of candidate slabs, 6 runs: from 8 s (at most 96 atoms) to 9.2 min (at most 200 atoms, 7 faces) on 16 vCPUs (AMD EPYC), summing to 20 min.", "r²SCAN+U relaxation in a fixed cell, 8 runs (spin-polarised, cell with vacuum): from 42 s (64 atoms, 8 k-points, 6 steps) to 11 min (288 atoms, 2 k-points, 5 steps) on 16 vCPUs, summing to 36 min.", "r²SCAN+U single point, 13 runs (spin-polarised): from 14 s (32 atoms, 48 k-points) to 15 min (288 atoms, 6 k-points, cell with vacuum) on 16 vCPUs, summing to 43 min.", "r²SCAN+U single point with band energies, 5 runs (spin-polarised): from 10 s (32 atoms, 24 k-points, bands at 1 k-point) to 21 min (288 atoms, 6 k-points, bands at 9 k-points, cell with vacuum) on 16 vCPUs, summing to 46 min.", "HSE06 single point with band energies (32 atoms, 24 k-points, bands at 1 k-point, spin-polarised): 93 s on 16 vCPUs (AMD EPYC).", "HSE06 single point, 2 runs (64 atoms, 6 k-points, spin-polarised, cell with vacuum): 3.4 to 5.3 min each on 16 vCPUs (Intel Xeon).", "Together these used 41 vCPU-hours.", "These runs were for 4 cuts of its faces together."]}}